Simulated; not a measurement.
{"conductor": "Mo (bcc)", "boundary": "Σ9 (114)[1-10] symmetric tilt boundary", "disorientation_deg": 38.9, "guest": "P", "series": ["The resistance that guests add to the Σ9 (114)[1-10] symmetric tilt boundary of Mo (bcc)", "The resistance that P adds to conductors' grain boundaries"], "method": "Landauer transmission at zero bias between two semi-infinite perfect crystals, from plane-wave PAW DFT in our DFT code, in r²SCAN, PBEsol and LAK (the meta-GGA of Lebeda, Aschebrock and Kümmel), all on one structure. The junction's potential comes from a slab of 66 atoms, with about 15 Å or more of each crystal, k-points that span 38 Å or more, a Gaussian smearing of 0.1 eV and no search for lower electronic states. Each crystal's potential comes from a bulk run of its own. The plane waves fade out smoothly around 450 eV in r²SCAN, 300 eV in PBEsol and 570 eV in LAK. The conductance per area, G, is averaged over the electrons' energies at 300 K, with the atoms at rest, and is summed over 1,203 inequivalent k-points in r²SCAN, which the program refined. With G₁ and G₂ the perfect crystals' ballistic conductances, the specific resistance is 1/G − (1/G₁ + 1/G₂)/2, a formula that takes the arriving electrons' directions to be randomised. 1 fΩ m² is 10⁻¹⁵ Ω m². Those sizes and methods are of the cell with 4.75 guests per nm². The clean boundary has the same cutoffs, in its own repeat.", "structure_found_by": "The clean boundary is flat, ordered and at 0 K. 4,079 trials on interatomic potentials, ranked by the learned potential PET-MAD, proposed its forms. r²SCAN relaxed the best in a periodic bicrystal, whose boundaries are about 14 Å apart, and this is the lowest that ended soundly, or the simplest that ties with it. It was then set between two perfect crystals at r²SCAN's lattice, which were held at the offset of that bicrystal's grains, and r²SCAN relaxed the 20 Å between them again, in a slab with about 7 Å or more of each. At 1.19 guests per nm², a learned potential proposed the guest's sites, r²SCAN relaxed 8 of them, and the lowest sound one was taken. Each denser cell starts from that site in a smaller repeat, with no new search, so it needn't be the lowest form at its coverage, and whether it would form wasn't calculated. Every cell was relaxed as a bicrystal with guests at one of its two boundaries, whose grains could part and slide, and then between perfect crystals as the clean one was. The guests are an ordered array, and not a random one. The dilute guest had no moment over 0.1 μB, so no cell has spin.", "tests": "On 15 ordered grain boundaries in 11 conductors, 25 Å of each crystal in the slab changed the resistance by at most 0.5%. Relaxing a region about 10 Å thicker around each of those boundaries changed its resistance by at most 2%. As a second code, SIESTA with TBtrans repeated 200 of our smaller ordered boundaries in PBEsol, on the same structures and by the same formula. Of those, 95 had a guest, and 183 were drawn at random. It gave no result on 2 more. Our DFT code's whole resistance differed from SIESTA's by a median 1.3%, and by at most 20%. In seven null tests, in which the guest was the host's own atom in a shaken supercell, the resistance came within 1.5% of the clean boundary's, and our margin for a real change is twice that. Without the refined run, what the guests add in the main method moved by a median 0.2% of the clean boundary's resistance, and by at most 3%, in 51 cells of 19 cases. A null test at copper's coherent twin was then 3.6% off, so without that run the margin is 7% at a boundary that reflects under a tenth.", "lab_check": "We found no usable measurement of what a known amount of an impurity adds to a boundary's resistance. On elemental metals' clean boundaries this method missed its lab check, as in earlier studies, since real polycrystals resisted up to several times as much.", "the_dilute_site": {"about": "In r²SCAN, PBEsol and RPBE, on r²SCAN's structures, scaled to each method's lattice, at a fixed length and at 0 K. A negative energy favours the boundary over the guest's lowest site in the bulk. In 20 tests, twice the area moved such an energy by about 0.04 eV on average (3 to 6% of the mean size), and by 0.2 eV at most. The lab check above isn't of these energies.", "sort": "in place of Mo", "distance_from_the_boundary's_plane_A": 0.1, "segregation_energy_eV": {"r²SCAN": -2.12, "PBEsol": -1.97, "RPBE": -1.92}}, "by_coverage": [{"guests_per_nm2": 1.19, "guests'_spacing_along_their_rows_and_between_those_A": [8.9, 9.4], "doubts": ["Some of these results are doubtful; see the notes after them."], "results": {"r²SCAN": {"specific_resistance_fOhm_m2": 0.845, "conductance_per_fOhm_m2": 0.6029, "perfect_crystal's_ballistic_conductance_per_fOhm_m2": 1.23, "percent_of_channels_reflected": 51.0, "program's_estimate_of_the_k_sum's_error_in_the_conductance_percent": 0.7}, "PBEsol": {"specific_resistance_fOhm_m2": 0.806, "conductance_per_fOhm_m2": 0.6279, "perfect_crystal's_ballistic_conductance_per_fOhm_m2": 1.27, "percent_of_channels_reflected": 50.6, "program's_estimate_of_the_k_sum's_error_in_the_conductance_percent": 0.7}, "LAK": {"specific_resistance_fOhm_m2": 0.894, "conductance_per_fOhm_m2": 0.5754, "perfect_crystal's_ballistic_conductance_per_fOhm_m2": 1.19, "percent_of_channels_reflected": 51.5, "program's_estimate_of_the_k_sum's_error_in_the_conductance_percent": 0.8}}, "clean_boundary's_specific_resistance_fOhm_m2": {"r²SCAN": 0.891, "PBEsol": 0.839, "LAK": 0.959}, "added_resistance_fOhm_m2": {"r²SCAN": -0.045, "PBEsol": -0.033, "LAK": -0.064}, "added_as_percent_of_the_clean": {"r²SCAN": -5, "PBEsol": -4, "LAK": -7}, "agreement": "All 3 methods with a value have it lower the resistance, by 4% to 7%.", "in_r²SCAN": {"guest's_neighbours_within_1.25_times_its_shortest_bonds_A": {"Mo": [2.48, 2.5, 2.5, 2.6, 2.61, 2.61, 2.61, 2.85, 2.87, 3.09, 3.09]}, "widening_over_the_clean_boundary_A": -0.08, "grains'_slide_from_the_start_A": 0.13, "largest_change_in_a_distance_under_3.5_A_from_the_start_A": 0.23, "guest's_Bader_charge_e": -1.21}, "notes_on_the_results": {"doubts": ["In r²SCAN and PBEsol and LAK this cell or the clean one lacks the second, refined self-consistent run, so their difference is less sure."]}}, {"guests_per_nm2": 2.37, "guests'_spacing_along_their_rows_and_between_those_A": [5.2, 8.1], "doubts": ["Some of these results are doubtful; see the notes after them."], "results": {"r²SCAN": {"specific_resistance_fOhm_m2": 0.857, "conductance_per_fOhm_m2": 0.5987, "perfect_crystal's_ballistic_conductance_per_fOhm_m2": 1.23, "percent_of_channels_reflected": 51.3, "program's_estimate_of_the_k_sum's_error_in_the_conductance_percent": 0.8}, "PBEsol": {"specific_resistance_fOhm_m2": 0.834, "conductance_per_fOhm_m2": 0.6161, "perfect_crystal's_ballistic_conductance_per_fOhm_m2": 1.27, "percent_of_channels_reflected": 51.4, "program's_estimate_of_the_k_sum's_error_in_the_conductance_percent": 0.7}, "LAK": {"specific_resistance_fOhm_m2": 0.895, "conductance_per_fOhm_m2": 0.5749, "perfect_crystal's_ballistic_conductance_per_fOhm_m2": 1.18, "percent_of_channels_reflected": 51.4, "program's_estimate_of_the_k_sum's_error_in_the_conductance_percent": 0.7}}, "clean_boundary's_specific_resistance_fOhm_m2": {"r²SCAN": 0.891, "PBEsol": 0.839, "LAK": 0.959}, "added_resistance_fOhm_m2": {"r²SCAN": -0.034, "PBEsol": -0.005, "LAK": -0.064}, "added_as_percent_of_the_clean": {"r²SCAN": -4, "PBEsol": -1, "LAK": -7}, "agreement": "The change is within our margin of 3% in some of the methods.", "in_r²SCAN": {"guest's_neighbours_within_1.25_times_its_shortest_bonds_A": {"Mo": [2.46, 2.47, 2.49, 2.59, 2.59, 2.6, 2.6, 2.83, 2.83]}, "widening_over_the_clean_boundary_A": -0.16, "grains'_slide_from_the_start_A": 0.11, "largest_change_in_a_distance_under_3.5_A_from_the_start_A": 0.28, "guest's_Bader_charge_e": -1.2}, "notes_on_the_results": {"doubts": ["The methods differ by more than twofold on what the guest adds, so its size is unsettled.", "In r²SCAN and PBEsol and LAK this cell or the clean one lacks the second, refined self-consistent run, so their difference is less sure."]}}, {"guests_per_nm2": 4.75, "guests'_spacing_along_their_rows_and_between_those_A": [4.5, 4.7], "doubts": ["Some of these results are doubtful; see the notes after them."], "results": {"r²SCAN": {"specific_resistance_fOhm_m2": 1.24, "conductance_per_fOhm_m2": 0.4863, "perfect_crystal's_ballistic_conductance_per_fOhm_m2": 1.23, "percent_of_channels_reflected": 60.4, "program's_estimate_of_the_k_sum's_error_in_the_conductance_percent": 0.7}, "PBEsol": {"specific_resistance_fOhm_m2": 1.18, "conductance_per_fOhm_m2": 0.5081, "perfect_crystal's_ballistic_conductance_per_fOhm_m2": 1.27, "percent_of_channels_reflected": 59.9, "program's_estimate_of_the_k_sum's_error_in_the_conductance_percent": 0.8}, "LAK": {"specific_resistance_fOhm_m2": 1.33, "conductance_per_fOhm_m2": 0.4595, "perfect_crystal's_ballistic_conductance_per_fOhm_m2": 1.18, "percent_of_channels_reflected": 61.2, "program's_estimate_of_the_k_sum's_error_in_the_conductance_percent": 0.7}}, "clean_boundary's_specific_resistance_fOhm_m2": {"r²SCAN": 0.891, "PBEsol": 0.839, "LAK": 0.959}, "added_resistance_fOhm_m2": {"r²SCAN": 0.352, "PBEsol": 0.34, "LAK": 0.373}, "added_as_percent_of_the_clean": {"r²SCAN": 39, "PBEsol": 41, "LAK": 39}, "agreement": "All 3 methods with a value have it raise the resistance, by 39% to 41%.", "in_r²SCAN": {"guest's_neighbours_within_1.25_times_its_shortest_bonds_A": {"Mo": [2.45, 2.45, 2.49, 2.6, 2.6, 2.6, 2.6, 2.76, 2.76]}, "widening_over_the_clean_boundary_A": -0.31, "grains'_slide_from_the_start_A": 0.1, "largest_change_in_a_distance_under_3.5_A_from_the_start_A": 0.27, "guest's_Bader_charge_e": -1.17}, "notes_on_the_results": {"doubts": ["In r²SCAN and PBEsol and LAK this cell or the clean one lacks the second, refined self-consistent run, so their difference is less sure."]}}], "the_boundary": {"about": "In r²SCAN, for the clean boundary in the periodic bicrystal. A bond joins atoms within 3.8 Å. An atom is disturbed if its neighbours lie, as a root mean square, over a tenth of the shortest bond from their places in either grain.", "lattice_constants_A": [3.151, 3.151, 3.151], "energy_J_m2": 2.092, "excess_volume_A3_per_A2": 0.28, "repeat's_area_A2": 21.1, "the_boundary's_plane_is": "no mirror or glide plane", "disturbed_atoms_per_nm2": 28.5, "net_bonds_missing_per_nm2": 14.2, "shortest_distances_A": {"bicrystal": {"Mo–Mo": 2.55}, "bulk": {"Mo–Mo": 2.73}}}, "structure_at_4.75_guests_per_nm2": {"guest's_place_among_the_atoms_between_counted_from_0": 12, "repeat_in_the_plane_A": [[4.4559, 0.0, 0.0], [-2.2279, 4.7262, 0.0]], "lower_crystal": {"fills_the_heights_below_A": 3.95, "vectors_A": [[-4.4559, 0.0, 0.0], [-2.2279, -4.7262, 0.0], [2.2279, 2.1005, 0.7426]], "atoms_A": [["Mo", -1.116, 3.729, 6.549]]}, "atoms_between_A": [["Mo", 3.34, 2.148, 4.317], ["Mo", 1.112, 4.244, 5.058], ["Mo", 1.112, 1.616, 5.808], ["Mo", -1.116, 3.718, 6.539], ["Mo", 3.34, 1.089, 7.298], ["Mo", 1.112, 3.189, 8.04], ["Mo", 1.112, 0.565, 8.783], ["Mo", -1.116, 2.686, 9.491], ["Mo", 3.34, 0.026, 10.266], ["Mo", 1.112, 2.173, 10.989], ["Mo", -1.116, 4.249, 11.8], ["Mo", 3.34, 1.622, 12.306], ["P", 1.113, 1.208, 13.573], ["Mo", 1.112, 3.698, 13.574], ["Mo", 3.34, 1.62, 14.839], ["Mo", -1.115, 4.247, 15.344], ["Mo", 1.113, 2.171, 16.156], ["Mo", 3.341, 0.024, 16.88], ["Mo", -1.115, 2.683, 17.654], ["Mo", 1.113, 0.562, 18.362], ["Mo", 1.113, 3.186, 19.105], ["Mo", 3.341, 1.085, 19.847], ["Mo", -1.115, 3.715, 20.606], ["Mo", 1.113, 1.612, 21.338], ["Mo", 1.113, 4.24, 22.087], ["Mo", 3.341, 2.144, 22.829]], "upper_crystal": {"fills_the_heights_above_A": 23.195, "vectors_A": [[4.4559, 0.0, 0.0], [2.2279, 4.7262, 0.0], [-2.2279, -2.1005, 0.7426]], "atoms_A": [["Mo", 3.341, 1.098, 19.854]]}}, "run_times": ["r²SCAN relaxation between two leads, in our DFT code, 2 runs (44 atoms): 60 to 114 s each on 16 vCPUs (AMD EPYC, Intel Xeon 6975P-C).", "r²SCAN relaxation of a bicrystal and its third vector, in our DFT code (144 atoms): 206 s on 32 vCPUs (AMD EPYC).", "r²SCAN relaxation of a bicrystal and its third vector, in our DFT code (144 atoms): 19 s on one H200.", "r²SCAN relaxation between two leads, in our DFT code (176 atoms): 27 s on one H100.", "r²SCAN transmission in our DFT code, 2 runs (132 to 264 atoms): 142 to 503 s each on one H100.", "PBEsol transmission in our DFT code, 2 runs (132 to 264 atoms): 189 to 591 s each on one H100.", "LAK transmission in our DFT code, 2 runs (132 to 264 atoms): 193 to 607 s each on one H100.", "r²SCAN transmission in our DFT code, 2 runs (66 atoms): 941 to 2,430 s each on 16 vCPUs (Intel Xeon).", "PBEsol transmission in our DFT code, 2 runs (66 atoms): 821 to 1,977 s each on 16 vCPUs (AMD EPYC 9755, Intel Xeon).", "LAK transmission in our DFT code, 2 runs (66 atoms): 818 to 2,543 s each on 16 vCPUs (AMD EPYC, Intel Xeon 6975P-C).", "r²SCAN relaxation of a bicrystal and its third vector, in our DFT code, 4 runs (36 to 72 atoms): 40 to 281 s each on 16 vCPUs (AMD EPYC, Intel Xeon).", "r²SCAN relaxation between two leads, in our DFT code (88 atoms): 144 s on 32 vCPUs (AMD EPYC)."]}